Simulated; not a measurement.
{"formula": "Ba3InGe", "space_group": "C2/m", "property": "electric field gradients and quadrupole couplings", "method": {"name": "r²SCAN", "program": "dft", "known_error": "In our tests on 74 crystals, 83 quadrupole couplings of various elements lay typically 10% from the measured ones, and within 25% four times in five, though small ones can be far off."}, "notes": ["The gradients are for atoms at rest. Vzz is the tensor's principal value of largest size. A coupling is the size of eQVzz/h, for the isotope's tabulated quadrupole moment Q (Stone, IAEA, INDC(NDS)-0833, 2021). A site's number counts its element's sites in the structure's order.", "Spin–orbit coupling is left out, which can move the gradients at and beside In. In our tests it moved some heavy elements' by next to nothing, and Bi's in Bi₂Se₃ by over half."], "caution": "The crystal's structure or ground state is in some doubt; see the notes after the results.", "values": {"sites": {"Ba1": {"Vzz_1e21_V_per_m2": 4.45, "asymmetry": 0.66, "isotope": "137Ba", "quadrupole_coupling_size_MHz": 25.4, "highest_NQR_line_MHz": 13.6}, "Ba2": {"Vzz_1e21_V_per_m2": -4.8, "asymmetry": 0.48, "isotope": "137Ba", "quadrupole_coupling_size_MHz": 27.4, "highest_NQR_line_MHz": 14.2}, "Ba3": {"Vzz_1e21_V_per_m2": -7.36, "asymmetry": 0.73, "isotope": "137Ba", "quadrupole_coupling_size_MHz": 42.0, "highest_NQR_line_MHz": 22.8}, "In": {"Vzz_1e21_V_per_m2": -12.8, "asymmetry": 0.28, "Vzz_axis": "at 60° to its shortest bond (to Ba)", "isotope": "115In", "quadrupole_coupling_size_MHz": 239, "highest_NQR_line_MHz": 39.7}, "Ge": {"Vzz_1e21_V_per_m2": 6.43, "asymmetry": 0.06, "isotope": "73Ge", "quadrupole_coupling_size_MHz": 30.5, "highest_NQR_line_MHz": 5.08}}}, "structure": {"cell": {"a": 16.347, "b": 5.652, "c": 8.767, "beta": 97.32}, "sites": [["Ba", "4i", 0.0354, 0, 0.3011], ["Ba", "4i", 0.2486, 0, 0.6646], ["Ba", "4i", 0.3989, 0, 0.1393], ["In", "4i", 0.1918, 0, 0.0523], ["Ge", "4i", 0.4229, 0, 0.5153]], "relaxed_in": "r²SCAN", "starting_structure": "a calculated one from the Alexandria database"}, "ground_state": {"method": "r²SCAN", "program": "dft", "energy_above_hull_meV_per_atom": 104, "magnetic_order": "none"}, "notes_on_the_results": {"notes": ["By Löwdin's projections, In's p orbital along the axis of Vzz holds 0.91 electrons, and the two across it 0.67 each on average. These counts move charge from anions to cations, so they compare only between sites with like neighbours, and to about 0.03 electron. In our tests such counts followed large changes of a gradient, but not always those of about 10%.", "The remaining notes are on the crystal's structure and ground state.", "The crystal's relaxation moved far from the starting structure.", "In r²SCAN, a gap as narrow as this crystal's is often half the real one, or less."]}, "run_times": {"this_property": ["r²SCAN single point with electric field gradients, 2 runs (10 atoms): 25 s (560 k-points) and 46 s (1,050 k-points) on 16 vCPUs (Intel Xeon).", "r²SCAN single point (10 atoms, 225 k-points): 16 s on 16 vCPUs (Intel Xeon).", "Together these used 23 vCPU-minutes."]}}